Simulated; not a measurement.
{"property": "how strain changes a hop's barrier", "host": "zinc-blende AlAs", "formula": "AlAs", "defect": "Sc on a site of Al paired with a vacancy of Al", "symbol": "Sc_Al–v_Al", "method": "Plane-wave PAW DFT, in a supercell of 256 sites with one k-point away from Γ, Gaussian smearing of 0.01 eV and no symmetry, at 0 K and without vibrations, dispersion or spin–orbit coupling. The starts are the lowest form and the highest saddle of the lowest path for long-range travel that a search with elastic bands had found in r²SCAN, without strain and with an older build. That path keeps the vacancy within 5.6 Å of the guest. r²SCAN relaxed the atoms to 0.005 eV/Å without strain, and to 0.01 at each strain of the series. The saddle, to twice those forces, came from a minimum-mode search that tested its curvature and order once but not its ends, and was mostly followed by relaxations across that mode and our own Newton steps along it. HSE06 and PBEsol each moved the atoms again, without strain. Each method has its own lattice and elastic constants, and its cutoff's middle is 450 eV in r²SCAN, 390 eV in HSE06 and 390 eV in PBEsol. Each relaxed cell was searched for lower electronic states. A strained one starts from the unstrained structure and magnetic order, so another form may come lower under strain. Dipoles come from the stress less the perfect supercell's, averaged over the defect's own symmetry. Charged formation energies have Kumagai and Oba's correction, with r²SCAN's static permittivity and its slope in the strain. Their dipoles take the band edge's own slope, in place of the program's estimated offset. A barrier is a plain difference of energies.", "known_error": "This kind missed its check against measurements. The main methods missed five measured migration volumes, all small, by 93% of their mean size on average. Only one was in a host with a gap, germanium, where r²SCAN has the right sign but over twice the size. No saddle's anisotropy was checked. A migration volume can depend on the supercell's size, mostly in oxides and Ge. In r²SCAN a larger supercell changed 13 of 77 migration volumes by over 10% and 0.5 Å³, with a median of 19% among those. Ten of them were among the 32 in oxides, and two among the five in Ge.", "definitions": "Strain and stress are positive in tension. The conventional cell's a lies along x and its b in the plane of x and y, and tensors are listed as xx, yy, zz, yz, xz and xy. The elastic dipole is minus the formation energy's slope in the strain, with the atoms' chemical potentials fixed. The relaxation volume is that energy's slope in the pressure, where 1 Å³ is 6.24 meV/GPa. It's the crystal's change of volume at a fixed number of sites. An atom's listed neighbours are only its nearest, and may leave out bonds that are over about a tenth longer. So these volumes and the series leave out the new site that a vacancy's atom may take elsewhere, which its formation volume and enthalpy would include. A charged defect's values depend on where its electrons go, and have the Fermi level tied to the valence band's top unless they name the conduction band. Where a strain splits either edge, dipoles and slopes take its mean. The barrier is the saddle's energy over the lowest form's, which needn't lie beside it, and leaves out the defect's formation. The migration dipole is the saddle's less the mean over the lowest form's orientations, and a positive migration volume means that pressure raises the barrier. Under biaxial strain the crystal is a film on the named plane with a free face, and under uniaxial stress a bar along the named direction with free sides, both by linear elasticity. Slopes are for the printed orientation under each equivalent plane or direction. The series takes at each sign the one that lowers the energy most, as if the defect could turn, and does so for the form and the saddle separately, so it gives the easiest copy of this hop, which needn't be enough for long-range travel. The barrier's slopes hold only while a strain splits the lowest form's orientations by less than kT.", "notes": ["Another form lay within 0.15 eV of the lowest, and could fall below it under strain.", "This charge needn't be the stable one at a given Fermi level.", "The series changes the barrier by more than the margin at which the search met another saddle on this path. No such rival was strained, so at the larger strains this needn't be the barrier to travel.", "At a biaxial strain of +1% in r²SCAN, the saddle may have changed its form, as an atom moved 0.31 Å.", "At a biaxial strain of +2% in r²SCAN, the saddle may have changed its form, as an atom moved 0.40 Å."], "host_crystal": {"space_group": "F-43m", "a_b_c_Å": {"r²SCAN": [5.679, 5.679, 5.679], "HSE06": [5.683, 5.683, 5.683], "PBEsol": [5.674, 5.674, 5.674]}, "volume_per_atom_Å3": {"r²SCAN": 22.89, "HSE06": 22.94, "PBEsol": 22.84}, "bulk_modulus_GPa": {"r²SCAN": 76, "HSE06": 76, "PBEsol": 72}, "elastic_constants_in_r²SCAN_GPa": {"C11": 116, "C12": 55, "C44": 58}, "band_gap_eV": {"r²SCAN": 1.81, "HSE06": 2.09, "PBEsol": 1.34}, "gap_under_pressure_meV_per_GPa": {"r²SCAN": -19.6, "HSE06": -21.4, "PBEsol": -23.3}}, "lowest_form": {"charge": -3, "net_spin_μB": 0, "structure_in_r²SCAN": {"point_group_within_0.04_Å": "m", "in_words": "One Sc has 4 As at 2.53 to 2.64 Å, and lies 0.16 Å from a site of Al, which in the perfect crystal has 4 neighbours at a mean 2.46 Å. A site of Al, which in the perfect crystal has 4 neighbours at a mean 2.46 Å, is empty, with 4 As at 2.25 to 2.26 Å from its middle.", "nearest_atoms_Å": ["Sc 1.36 -1.36 0.03", "As -2.66 2.66 1.27", "As -0.13 0.14 1.40", "As -2.66 0.06 -1.33", "As -0.06 2.66 -1.33", "As 2.94 0.05 -1.53", "As -0.05 -2.94 -1.53", "As 2.94 -2.94 1.45"]}, "Bader_charges_and_volumes_in_r²SCAN": "Sc +1.67 e and 12.8 Å³; the perfect host's Al +2.11 e and 7.2 Å³; the perfect host's As -2.11 e and 38.6 Å³", "elastic_dipole_eV": {"r²SCAN": [0.5, 0.5, 1.8, 0.1, -0.1, 1.1], "HSE06": [0.0, 0.0, 1.2, 0.0, 0.0, 1.0], "PBEsol": [-2.9, -2.9, -1.9, -0.1, 0.1, 0.7]}, "relaxation_volume_Å3": {"r²SCAN": 1.9, "HSE06": 0.8, "PBEsol": -5.7}, "relaxation_volume_with_the_Fermi_level_at_the_conduction_band_Å3": {"r²SCAN": 11.4, "HSE06": 11.1, "PBEsol": 5.5}}, "saddle": {"charge": -3, "net_spin_μB": 0, "structure_in_r²SCAN": {"point_group_within_0.04_Å": "m", "in_words": "One Sc has 4 As at 2.56 to 2.64 Å and 1 Al at 3.18 Å, and lies 0.19 Å from a site of Al, which in the perfect crystal has 4 neighbours at a mean 2.46 Å. One Al lies between the sites, with 1 As at 2.32 Å, 2 As at 2.70 Å and 1 Sc at 3.18 Å. A site of Al, which in the perfect crystal has 4 neighbours at a mean 2.46 Å, is empty, with 3 As at 2.21 to 2.39 Å and 1 As at 2.59 Å from its middle. A second has the same distances.", "nearest_atoms_Å": ["Sc 2.08 -1.13 1.13", "Al -0.23 0.41 -0.41", "As -2.21 3.06 2.33", "As -2.21 -2.33 -3.06", "As 0.40 0.39 2.33", "As 0.40 -2.33 -0.39", "As -2.56 0.36 -0.36", "As 0.50 0.42 -3.01", "As 0.50 3.01 -0.42", "As 3.52 -2.65 2.65", "As 3.40 0.49 -0.49"]}, "Bader_charges_and_volumes_in_r²SCAN": "Sc +1.63 e and 12.5 Å³; Al +1.94 e and 8.4 Å³", "elastic_dipole_eV": {"r²SCAN": [3.0, -3.8, -3.8, -3.6, -0.4, 0.4], "HSE06": [2.2, -4.6, -4.6, -3.8, -0.3, 0.3], "PBEsol": [-1.5, -7.0, -7.0, -4.0, -0.2, 0.2]}, "relaxation_volume_Å3": {"r²SCAN": -3.3, "HSE06": -5.0, "PBEsol": -11.6}, "relaxation_volume_with_the_Fermi_level_at_the_conduction_band_Å3": {"r²SCAN": 6.2, "HSE06": 5.3, "PBEsol": -0.3}}, "hop": {"largest_moves_between_its_ends": "Al by (0.0, 2.8, 2.8) Å", "barrier_eV": {"r²SCAN": 1.83, "HSE06": 1.83, "PBEsol": 1.57}, "migration_dipole_eV": {"r²SCAN": [2.1, -4.7, -4.7, -3.6, -0.4, 0.4], "HSE06": [1.8, -5.0, -5.0, -3.8, -0.3, 0.3], "PBEsol": [1.1, -4.4, -4.4, -4.0, -0.2, 0.2]}, "migration_volume_Å3": {"r²SCAN": -5.2, "HSE06": -5.7, "PBEsol": -5.8}, "slopes_of_the_barrier": {"meV_per_%_of_biaxial_strain": {"(0 0 1), (0 1 0)": {"r²SCAN": -18, "HSE06": -15, "PBEsol": -11}, "(1 0 0)": {"r²SCAN": 114, "HSE06": 116, "PBEsol": 100}}, "meV_per_%_of_strain_under_uniaxial_stress": {"[1 1 0], [1 0 -1]": {"r²SCAN": -13, "HSE06": -10, "PBEsol": -8}, "[1 -1 0], [1 0 1]": {"r²SCAN": -5, "HSE06": -5, "PBEsol": -3}, "[0 1 1]": {"r²SCAN": 93, "HSE06": 95, "PBEsol": 89}, "[0 1 -1]": {"r²SCAN": 19, "HSE06": 18, "PBEsol": 8}}}, "classical_rates_with_an_assumed_prefactor_of_1e13_per_s": {"at_400_°C": {"log10_of_hops_per_s": {"r²SCAN": -0.7, "HSE06": -0.7, "PBEsol": 1.2}, "factor_at_1_GPa_of_pressure": {"r²SCAN": 1.7, "HSE06": 1.9, "PBEsol": 1.9}, "range_of_the_methods_in_decades": 1.9}}}, "agreement_of_the_methods": "Each of the defect's volumes and slopes has 3 methods. Of the 10 that aren't close to zero, they differ on the sign of 2 (the volume of the lowest form and the volume of the saddle at the conduction band), and their range is a median 46% of the largest size.", "series_in_r²SCAN": {"hydrostatic_pressure": {"volume_change_%": [-1.5, 0.0, 1.5], "pressure_GPa": [1.17, 0.0, -1.1], "lowest_form": {"mean_distance_from_Sc_to_its_4_nearest_As_Å": [2.596, 2.606, 2.616], "mean_distance_from_an_empty_site_of_Al_to_its_neighbours_Å": [2.216, 2.253, 2.292]}, "saddle": {"mean_distance_from_Sc_to_its_4_nearest_As_Å": [2.58, 2.588, 2.596], "mean_distance_from_an_empty_site_of_Al_to_its_neighbours_less_any_that_has_left_its_site_Å": [2.346, 2.375, 2.403]}, "barrier_eV": [1.786, 1.826, 1.86]}, "biaxial_strain_on_(0 0 1)_unless_another_is_named": {"strain_%": [-2.0, -1.0, 0.0, 1.0, 2.0], "stress_GPa": [-2.55, -1.23, 0.0, 1.15, 2.24], "volume_change_per_unit_strain": 1.05, "lowest_form": {"plane": ["(0 0 1)", "(0 0 1)", null, "(0 1 0)", "(0 1 0)"], "mean_distance_from_Sc_to_its_4_nearest_As_Å": [2.594, 2.6, 2.606, 2.614, 2.622], "mean_distance_from_an_empty_site_of_Al_to_its_neighbours_Å": [2.213, 2.233, 2.253, 2.283, 2.314]}, "saddle": {"plane": ["(1 0 0)", "(1 0 0)", null, "(0 0 1)", "(0 0 1)"], "mean_distance_from_Sc_to_its_4_nearest_As_Å": [2.58, 2.584, 2.588, 2.595, 2.6], "mean_distance_from_an_empty_site_of_Al_to_its_neighbours_less_any_that_has_left_its_site_Å": [2.333, 2.353, 2.375, 2.406, 2.424]}, "barrier_eV": [1.619, 1.726, 1.826, 1.796, 1.753]}, "uniaxial_stress_along_[1 1 0]_unless_another_is_named": {"strain_%": [-1.0, 0.0, 1.0], "stress_GPa": [-1.2, 0.0, 1.15], "volume_change_per_unit_strain": 0.52, "lowest_form": {"direction": ["[1 -1 0]", null, "[1 0 -1]"], "mean_distance_from_Sc_to_its_4_nearest_As_Å": [2.603, 2.606, 2.61], "mean_distance_from_an_empty_site_of_Al_to_its_neighbours_Å": [2.246, 2.253, 2.27]}, "saddle": {"direction": ["[0 1 1]", null, "[1 1 0]"], "mean_distance_from_Sc_to_its_4_nearest_As_Å": [2.588, 2.588, 2.591], "mean_distance_from_an_empty_site_of_Al_to_its_neighbours_less_any_that_has_left_its_site_Å": [2.362, 2.375, 2.39]}, "barrier_eV": [1.751, 1.826, 1.813]}}, "run_times": ["r²SCAN relaxation and search for lower states of the perfect supercell, in the DFT code (256 atoms): 180 s on 32 vCPUs (AMD EPYC).", "r²SCAN relaxation and search for lower states, in the DFT code (255 atoms): 431 s on 32 vCPUs (AMD EPYC 9755).", "r²SCAN relaxations and searches for lower states under strain of the perfect supercell, in the DFT code, 8 runs (256 atoms): 357 to 1,077 s each on 32 vCPUs (AMD EPYC, AMD EPYC 9755, Intel Xeon).", "r²SCAN relaxations and searches for lower states under strain, in the DFT code (255 atoms): 3,243 s on 32 vCPUs (AMD EPYC 9755).", "r²SCAN saddle search and search for lower states, in the DFT code (255 atoms): 1,807 s on 32 vCPUs (AMD EPYC 9755).", "r²SCAN saddle searches and searches for lower states under strain, in the DFT code (255 atoms): 7,058 s on 32 vCPUs (AMD EPYC 9755).", "HSE06 relaxation and search for lower states of the perfect supercell, in the DFT code (256 atoms): 62 s on one H200.", "HSE06 relaxation and search for lower states, in the DFT code (255 atoms): 74 s on one H100.", "HSE06 saddle search and search for lower states, in the DFT code (255 atoms): 67 s on one H100.", "PBEsol relaxation and search for lower states of the perfect supercell, in the DFT code (256 atoms): 256 s on 16 vCPUs (AMD EPYC).", "PBEsol relaxation and search for lower states, in the DFT code (255 atoms): 345 s on 16 vCPUs (Intel Xeon 6975P-C).", "PBEsol saddle search and search for lower states, in the DFT code (255 atoms): 332 s on 16 vCPUs (Intel Xeon 6975P-C)."]}